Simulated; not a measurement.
{"title": "Dissociative adsorption, on bare Ru(0001): SiHMe₃ dissociates at its bond to H", "sort": "dissociative adsorption", "process": "Steps of this sort occur in chemical vapour and atomic layer deposition. These molecules and this surface are one of many combinations that were calculated for comparison, and need not be a working process.", "equation": "SiHMe₃ → SiMe₃* + H*", "notation": "A star marks what is bound to the surface. Me is methyl.", "surface": "bare Ru(0001)", "molecules": ["SiHMe₃, trimethylsilane"], "series": [{"series": "on several surfaces: SiHMe₃ dissociates at its bond to H", "what_changes": "the surface", "here": "bare Ru(0001)"}, {"series": "on bare Ru(0001): SiMe₃L dissociates at its bond to L", "what_changes": "the ligand L", "here": "H"}, {"series": "on bare Ru(0001): a precursor of Si dissociates at its bond to H", "what_changes": "the rest of the precursor", "here": "SiHMe₃"}], "method": {"slab": "The slab was cut from the bulk crystal, with 4 atomic layers. The lowest 2 are held at the bulk's places. The cell has r²SCAN+rVV10's own lattice constants. For this record DFT relaxed all but the 32 held atoms of the slab's 64 (Ru₆₄), in a periodic cell of 10.79 by 10.79 Å at 120° (1.01 nm²) that is 25 Å high.", "dft": "Plane-wave PAW DFT in our DFT code, with a cutoff of 510 eV (around which the plane waves fade out), a 3×3 mesh of k-points shifted from Γ by 0.5 and 0.5 of a step, Gaussian smearing of 0.2 eV and a dipole correction. Each gas is one molecule in a box, at the same cutoff. Structures were converged on r²SCAN+rVV10's own forces, to 0.03 eV/Å unless a doubt says otherwise, by our optimiser, in which a learned potential only chooses the next point. Each energy is then a single point with a search for lower electronic states, magnetic ones included. The values in rev-vdW-DF2 and RPBE are such single points on r²SCAN+rVV10's structures, and not those methods' own minima or saddles. RPBE has no dispersion term, so can put a state that dispersion binds, as it does a large adsorbed molecule, far too high.", "search": "Paths were searched with the potential PET-MAD (PET-MAD-S 1.6, learned from r²SCAN without spin), with D3(BJ) added. From 4 choices of reacting atoms it relaxed 160 poses with the bonds half made, tried to climb from 26 of them to saddles, and drove the bonds from 20 other starts, and found 20 paths, repeats included. The choices were of these sorts: over one Ru atom; with the molecule's Si brought to a Ru atom bonded to nine Ru, and its H to a Ru atom bonded to nine Ru; with only the ligand brought to a Ru atom bonded to nine Ru. A second learned potential made 91 further searches for saddles and relaxed 200 poses of the adsorbed gas. One of the lowest paths was then tried in DFT. A lower path, or another reaction altogether, may exist. Any barrier between the gas and the path's start wasn't searched for in DFT.", "zero_point_terms": "They are harmonic, from the vibrations of 16 atoms at and around the reacting bonds, with all the others held. Each is for r²SCAN+rVV10's own states, and needn't suit a method whose value is between others."}, "known_errors": ["This sort of step missed our check against measurements. Against 10 barriers from the gas to the dissociation of H₂, CH₄ and NH₃ on elemental metals, derived from experiments, r²SCAN+rVV10 was off by 0.34 eV on average (55% of their mean size), and too low in 9. Of 24 differences over 0.3 eV between those cases, r²SCAN+rVV10 had the right sign in 24, and was off by 0.26 eV (35%) on average. Most of the references are for a rigid face, where ours relaxes. That of H₂ on Ru is on the way in from the gas, where ours is a later saddle. No precursor was checked.", "In 97 random steps of this kind, searched with one potential, a second search with twice the tries found a path more than 0.1 eV lower, or one with no barrier, in 16, where barriers averaged 0.9 eV. Three slower ones hadn't ended, and neither search can find a mechanism that wasn't among its routes.", "On our structures, mostly of non-metals, VASP's single points repeated 133 of r²SCAN+rVV10's barriers to 0.008 eV on average (1% of their mean size), and 159 reaction energies to 0.012 eV (1%). A finer k-mesh moved such values by under 0.01 eV on average (under 1%), and by 0.17 eV at most.", "Energies are electronic ones, extrapolated to no smearing, with no zero-point, thermal or entropy terms and no spin–orbit coupling. They hold for this slab and coverage, and the slab's size wasn't varied for this case."], "reacting_bonds": {"site_and_mechanism": "with the molecule's Si brought to a Ru atom bonded to nine Ru, and its H to a Ru atom bonded to nine Ru", "bonds_to_break": ["Si65–H66"], "pairs_that_the_search_drew_together": ["Si65–Ru55", "H66–Ru51"]}, "outcome": "No barrier was found along this path. DFT followed it downhill to the reacted state. It starts 0.36 eV below the reactants apart, with the gas's nearest atom 3.2 Å from one of the surface's.", "values": [{"quantity": "barrier from the path's start to its end", "definition": "No saddle was found, in r²SCAN+rVV10. The other methods didn't test that.", "eV": {"r²SCAN+rVV10": 0.0}}, {"quantity": "reaction energy", "definition": "The energy of the path's end less that of the reactants apart. It's negative where the step releases energy. The product is the minimum in which this path ends, and may not be the lowest.", "eV": {"r²SCAN+rVV10": -2.14, "rev-vdW-DF2": -1.75, "RPBE": -0.33}, "agreement": "The slab's 2 methods with dispersion agree on the sign, and span 0.39 eV, or 18% of r²SCAN+rVV10's value. RPBE, without dispersion, has the same sign as r²SCAN+rVV10.", "zero_point_term_to_add_eV": {"r²SCAN+rVV10": -0.07}}], "notes": ["A separate search over sites and conformers found no product of this equation alone that lies more than 0.05 eV below this path's."], "states": {"about": "All of these are r²SCAN+rVV10's, unless a key names another method. An atom's number is its place in the cell, and a bonded neighbour is any atom within about 1.3 times the sum of the covalent radii, which at a saddle can be a mere contact. Energies count from the surface before the step, with any arriving gas far away. Where a molecule has no bound empty level, its LUMO is a state of its box. A d band's centre is taken from 10 eV below the Fermi level to 5 eV above. The dipole is the whole cell's, and is positive where its positive end is on top.", "in_order": [{"state": "the surface before the step", "is": "a minimum", "bonded_neighbours_Å": {"Ru51": "9 Ru at 2.57 to 2.70", "Ru55": "9 Ru at 2.57 to 2.70"}, "bader_charges_e": {"Ru51": -0.06, "Ru55": -0.06}, "work_function_eV": 5.15, "d_band_centres_from_the_fermi_level_eV": {"Ru51": -1.65, "Ru55": -1.65}, "dipole_e_Å": 0.02}, {"state": "the arriving gas", "is": "a molecule of SiC₃H₁₀", "lengths_Å": {"Si65–H66": 1.49}, "bonded_neighbours_Å": {"Si65": "H66 1.49, C71 1.87, C75 1.87, C67 1.87", "H66": "Si65 1.49"}, "bader_charges_e": {"Si65": 2.9, "H66": -0.72}, "homo_lumo_gap_eV": {"r²SCAN+rVV10": 7.37}}, {"state": "the path's start", "is": "no minimum, but the point from which DFT's free relaxation began, as the potential's search placed it", "energy_eV": -0.36, "lengths_Å": {"Si65–H66": 1.51, "Si65–Ru55": 4.41, "H66–Ru51": 3.33}}, {"state": "the path's end", "is": "a minimum", "energy_eV": -2.14, "lengths_Å": {"Si65–H66": 3.0, "Si65–Ru55": 2.42, "H66–Ru51": 1.91}, "bonded_neighbours_Å": {"Ru51": "H66 1.91, 9 Ru at 2.58 to 2.72", "Ru55": "H66 1.85, Si65 2.42, 9 Ru at 2.61 to 2.73", "Si65": "C75 1.89, C71 1.92, C67 1.93, Ru55 2.42, Ru60 2.69, Ru59 2.70", "H66": "Ru55 1.85, Ru50 1.90, Ru51 1.91"}, "bader_charges_e": {"Ru51": 0.02, "Ru55": -0.18, "Si65": 2.23, "H66": -0.27, "sum over the atoms from the gas": -0.13}, "work_function_eV": 4.35, "dipole_e_Å": 0.46, "other_bonds_since_the_reactants": "Ru50–H66, Ru55–H66, Ru59–Si65, Ru59–C71, Ru60–Si65 and Ru60–C67 formed"}]}, "structures": {"about": "Positions in Å of the reacting groups and the atoms that hold them, with the vacuum along +z. The slab is periodic in its plane, so two bonded atoms may be printed a cell apart. The minima and saddles are r²SCAN+rVV10's.", "the path's start": "Ru50 -0.01 3.11 12.30; Ru51 -1.36 5.45 12.31; Ru55 1.34 5.45 12.32; Ru59 4.04 5.45 12.31; Ru60 2.69 7.79 12.31; Si65 0.71 5.47 16.68; H66 0.15 5.45 15.28; C67 1.28 7.21 17.07; H68 2.05 7.55 16.37; H69 1.71 7.25 18.07; H70 0.45 7.92 17.03; C71 2.15 4.28 16.75; H72 2.93 4.54 16.03; H73 1.83 3.26 16.53; H74 2.60 4.28 17.75; C75 -0.62 4.96 17.89; H76 -0.99 3.95 17.68; H77 -0.23 4.96 18.91; H78 -1.48 5.63 17.86", "the path's end": "Ru50 -0.01 3.10 12.31; Ru51 -1.37 5.46 12.31; Ru55 1.34 5.45 12.36; Ru59 4.06 5.44 12.38; Ru60 2.69 7.81 12.38; Si65 2.43 6.09 14.43; H66 0.00 4.67 13.38; C67 2.60 7.95 14.87; H68 2.85 8.79 14.16; H69 3.42 8.03 15.59; H70 1.66 8.27 15.33; C71 4.12 5.29 14.88; H72 4.98 5.09 14.17; H73 3.92 4.32 15.33; H74 4.59 5.96 15.61; C75 1.33 5.47 15.84; H76 1.21 4.39 15.78; H77 1.78 5.73 16.80; H78 0.34 5.92 15.77"}, "run_times": ["search for the step's paths with the learned potential PET-MAD and D3(BJ) (78 atoms): 1,096 s on 16 vCPUs (AMD EPYC).", "first guesses at the step's saddles with the learned potential PET-MAD and D3(BJ) (78 atoms): 219 s on 16 vCPUs (Intel Xeon).", "searches for saddles and their ends with a learned potential, and not DFT, 2 runs (78 atoms): 15 to 31 s each on one shared H100.", "relaxations with a learned potential, and not DFT, 2 runs (78 atoms): 34 to 40 s each on one shared H100.", "checks of the proposed structures with the learned potential PET-MAD and D3(BJ), 2 runs (78 atoms): 18 to 42 s each on 8 vCPUs (AMD EPYC, Intel Xeon).", "r²SCAN+rVV10 relaxation in our DFT code, with the learned potential PET-MAD choosing the steps, 5 runs (64 to 78 atoms): 105 to 708 s each on 16 vCPUs (AMD EPYC, Intel Xeon).", "r²SCAN+rVV10 single point in our DFT code, with a search for lower electronic states, 7 runs (64 to 78 atoms): 568 to 2,327 s each on 16 vCPUs (AMD EPYC, Intel Xeon).", "r²SCAN+rVV10 relaxation of a molecule in our DFT code, with the learned potential PET-MAD choosing the steps (14 atoms): 23 s on 8 vCPUs (AMD EPYC).", "r²SCAN+rVV10 single point of a molecule in our DFT code, with a search for lower electronic states (14 atoms): 24 s on 8 vCPUs (AMD EPYC).", "r²SCAN+rVV10 search for saddles and their ends in our DFT code, with the learned potential PET-MAD choosing the steps (78 atoms): 2,228 s on 16 vCPUs (Intel Xeon).", "search for the lowest product with the learned potential PET-MAD and D3(BJ) (78 atoms): 233 s on 16 vCPUs (Intel Xeon).", "rev-vdW-DF2 single point of a molecule in our DFT code, with a search for lower electronic states (14 atoms): 39 s on 8 vCPUs (Intel Xeon).", "RPBE single point of a molecule in our DFT code, with a search for lower electronic states (14 atoms): 25 s on 8 vCPUs (Intel Xeon).", "rev-vdW-DF2 single point in our DFT code, with a search for lower electronic states, 2 runs (64 to 78 atoms): 333 to 448 s each on 16 vCPUs (AMD EPYC, Intel Xeon 6975P-C).", "RPBE single point in our DFT code, with a search for lower electronic states, 2 runs (64 to 78 atoms): 264 to 367 s each on 16 vCPUs (AMD EPYC).", "r²SCAN+rVV10 force constants by finite differences in our DFT code, 2 runs (64 to 78 atoms): 464 to 8,257 s each on 16 vCPUs (AMD EPYC, Intel Xeon Platinum 8259CL).", "r²SCAN+rVV10 force constants by finite differences in our DFT code (14 atoms): 461 s on 8 vCPUs (Intel Xeon)."]}